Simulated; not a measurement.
{"formula": "CoGaF5", "space_group": "C2/c", "property": "altermagnetism and spin splitting", "method": {"name": "r²SCAN+U (U = 2.3 eV on Co)", "program": "dft", "known_error": "Its classing of a given order agreed with a second analysis for all 137 antiferromagnets in our tests, so it is as sure as the calculated order and structure."}, "notes": ["The remaining notes are on the crystal's structure and ground state.", "In our tests on five chlorides and bromides, the gap in r²SCAN with a U was up to 1.5 eV too narrow. We have tested no fluoride, whose gap may be several eV too narrow.", "r²SCAN+U can choose the wrong magnetic order, or give one to a crystal that really has none."], "values": {"is_altermagnet": false, "largest_spin_moment_within_a_sphere_μB": 2.61}, "structure": {"cell": {"a": 8.36, "b": 6.108, "c": 7.324, "beta": 115.33}, "sites": [["Co", "4e", 0, 0.4692, 0.25], ["Ga", "4a", 0, 0, 0], ["F", "4e", 0, 0.0989, 0.25], ["F", "8f", 0.034, 0.2984, 0.9654], ["F", "8f", 0.2413, 0.0507, 0.6317]], "relaxed_in": "r²SCAN+U (U = 2.3 eV on Co)", "starting_structure": "a calculated one from the Alexandria database"}, "ground_state": {"method": "r²SCAN+U", "program": "dft", "energy_above_hull_meV_per_atom": 57, "magnetic_order": "antiferromagnetic"}, "notes_on_the_results": {"notes": ["In the calculated order, spins are opposed in all of the Co–Co pairs at 3.68 Å and in all at 5.00 Å. The real crystal's pattern can be another.", "It isn't an altermagnet, since an inversion takes one spin's atoms to the other's, which makes the two spins' bands the same at every k-point. None of the orders that were searched is one."]}}